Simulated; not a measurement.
{"formula": "DyCd3", "space_group": "Cmcm", "property": "Bader charges", "method": {"name": "r²SCAN, with Bader's analysis of the density", "program": "our DFT code", "known_error": "In our tests on ten compounds of lanthanides with 4f in the core, our DFT code's charge on the lanthanide was 0.03 to 0.08 e higher than VASP's, and no other element's differed by more."}, "notes": ["Sites are numbered by element in the order of the structure's list, and are given only where an element's atoms differ by 0.05 e or more.", "A Bader charge is not an oxidation state: in a salt it's usually smaller, and in an alloy it also counts how the atoms share the space.", "Our own script averages the atoms' charges, and gives any maximum of the density on a bond between two like atoms of a non-metal or metalloid to those atoms.", "Electrons between the atoms, as in an electride, count as an atom's unless the density has a maximum there.", "The remaining notes are on the crystal's structure and ground state.", "Dy is calculated as trivalent, with its 4f electrons held in the core, so their moment and levels are left out. Its PAW file is pslibrary's, regenerated with an added f projector that was set by agreement with VASP."], "values": {"mean_charges_e": {"Dy": 1.43, "Cd": -0.48}, "charges_of_unlike_sites_e": {"Cd1": -0.37, "Cd2": -0.53}, "mean_basin_volumes_Å3": {"Dy": 18.9, "Cd": 24.5}}, "structure": {"cell": {"a": 7.039, "b": 10.879, "c": 4.83}, "sites": [["Dy", "4c", 0, 0.1376, 0.25], ["Cd", "4c", 0, 0.6743, 0.25], ["Cd", "8g", 0.2157, 0.4067, 0.25]], "relaxed_in": "r²SCAN", "starting_structure": "a calculated one from the Materials Project"}, "ground_state": {"method": "r²SCAN", "program": "our DFT code", "energy_above_hull_meV_per_atom": 0, "magnetic_order_without_4f_moments": "none"}, "run_times": {"this_property": ["Our DFT code, r²SCAN single point with Bader charges (8 atoms, 480 k-points): 35 s on 4 vCPUs (AMD EPYC)."]}}